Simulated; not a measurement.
{"formula": "LaCrO3", "space_group": "R-3c", "property": "altermagnetism and spin splitting", "method": {"name": "r²SCAN+U (U = 1 eV on Cr)", "program": "dft", "known_error": "Its classing of a given order agreed with a second analysis for all 137 antiferromagnets in our tests, and r²SCAN overstated the largest splitting by 40% in the one metal that we set against photoemission (Yang et al., arXiv:2405.12575)."}, "notes": ["In the calculated order, spins are opposed in all of the Cr–Cr pairs at 3.89 Å and in none at 5.46 Å. The real crystal's pattern can be another.", "A mean splitting is over a k-mesh with points where symmetry allows no splitting, which in our tests made it typically 5% too low, and can hide most of a small one.", "The remaining notes are on the crystal's structure and ground state.", "In our tests on oxides, the gap in r²SCAN with a U missed measured ones by 0.5 eV on average, and was about as often too wide as too narrow.", "r²SCAN+U can choose the wrong magnetic order, or give one to a crystal that really has none."], "values": {"is_altermagnet": true, "largest_spin_moment_within_a_sphere_μB": 2.37, "wave_type": "g", "mean_splitting_in_the_top_1_eV_of_filled_states_eV": 0.025, "mean_splitting_in_the_bottom_1_eV_of_empty_states_eV": 0.013, "largest_splitting_in_those_filled_states_eV": 0.144, "is_clearly_below_other_sorts_of_order": true, "best_other_order_less_best_altermagnet_meV_per_magnetic_atom": 19}, "measured": ["Measured on LaCrO3 (perovskite, Pnma): ordered moment 2.8 μB (for Cr).", "Measured on LaCrO3 (orthorhombic perovskite, Pnma): ordered moment 2.5 μB (for Cr, neutron diffraction).", "Measured on LaCrO3 (Pnma): ordered moment 2.45 μB (for Cr, 4.2 K)."], "structure": {"cell": {"a": 5.534, "c": 13.298}, "sites": [["La", "6a", 0, 0, 0.25], ["Cr", "6b", 0, 0, 0], ["O", "18e", 0.438, 0, 0.25]], "relaxed_in": "r²SCAN+U (U = 1 eV on Cr)", "starting_structure": "a calculated one from the Materials Project"}, "ground_state": {"method": "r²SCAN+U", "program": "dft", "energy_above_hull_meV_per_atom": 0, "magnetic_order": "antiferromagnetic"}, "notes_on_the_results": {"notes": ["It is an altermagnet, of g-wave type. No translation or inversion takes one spin's atoms to the other's, but a twofold rotation does. So the two spins' bands are split, with a sign that changes across four surfaces through Γ. Of the orders that were searched, the best that isn't an altermagnet lies 19 meV per Cr higher. That compares the best order of each sort on the structure and k-points of the search's rougher runs, and so leaves out what each gains by relaxing. An order that alternates from cell to cell is no altermagnet. For each of the 3 distinct ways to double the cell, the one that is most like this order was also run, with no atom moved from this order's own relaxed structure. The lowest of those, which alternates across the (012) planes, lies 21 meV per Cr higher. The energy that is given for the best other order counts the lowest of the doubled cells too.", "The splittings leave out spin–orbit coupling, and are between each band and the same band of the other spin at its k-point. The largest splitting found in the top 1 eV of the filled states is 0.14 eV, between −0.38 and −0.23 eV from the valence top, at a point near k = (0.38, 0.25, 0.29). Bands are paired in order of energy, which understates a splitting where they cross. Here k is in the reciprocal axes of the conventional cell."]}, "run_times": {"this_property": ["r²SCAN+U single point, 2 runs (spin-polarised): 16 s (10 atoms, 6×6×6 k-mesh) and 25 s (20 atoms, 108 k-points) on 4 vCPUs (AMD EPYC).", "r²SCAN+U single point, 2 runs (20 atoms, 108 k-points, spin-polarised): 13 to 16 s each on 16 vCPUs (AMD EPYC).", "Together these used 10 vCPU-minutes."]}}